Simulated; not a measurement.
{"material": "HfGa₃ on diamond(001)", "family": "contacts to diamond", "design": {"semiconductor": "diamond", "face": "(001)", "contact": "HfGa3", "termination": null}, "name": "HfGa₃ on diamond(001)", "semiconductor": "diamond", "semiconductor_face": "(001)", "contact": "HfGa3", "contact_structure": "relaxed from COD 1522705", "contact_space_group": "I4/mmm", "spin": "none, so any magnetic order is left out", "terminating_element": null, "segregated_element": null, "method": "Periodic cells of alternating semiconductor and contact, each with two interfaces and its own orientation of the contact, which takes the strain. The learned potential PET-MAD chose each cell's endings and arrangement. Our DFT code then relaxed all but the semiconductor's middle in r²SCAN (PAW, 480 eV). A barrier joins r²SCAN's Fermi level to the bulk's HSE06 band edges through the electrostatic potential in that middle, with spin–orbit coupling in the valence edge. It and the interface energy are means of the cell's two interfaces. The interface energy is against the bulk semiconductor and the strained contact, whose strain energy is the learned potential's, at the chemical potentials given, which are in the middle of any range that is left free, and against the pure element for any added atoms. That with no reservoir has each cell at the potentials that favour it least, of those that the two crystals allow. A relaxation has settled once its forces are under 0.12 eV/Å and the next step promises under 0.03 eV, or once they are under 0.35 eV/Å and two steps have gained under 0.03 eV.", "check_against_measurements": {"summary": "This method failed its comparison with measurements on such contacts. Against published hole barriers of 38 contacts on bare or terminated diamond, it was 0.62 eV off (root mean square), and 0.31 eV too high on average. The difference between two contacts or terminations was 0.66 eV off, which ties with the 0.67 eV of predicting none. Compounds and interface energies are unchecked. That comparison came before terminated faces were made to keep their order, and a rerun of most of those cases was no better. The calculated gap is 5.30 eV, against a measured 5.47 (as quoted by Baumann and Nemanich, Journal of Applied Physics 83, 2072, 1998). So these values are this method's, and aren't known to be a real contact's.", "properties": {}}, "notes": ["every interface is clean and at 0 K; the search lets the outer 3 to 4 Å of each crystal mix, which for a reactive metal can take up most or all of the contact, as that may be only 11 Å thick", "the search is short and can miss the lowest arrangement, and the barriers have no image lowering or band bending", "the k-mesh is shifted to leave out the zone's centre, so states at a band's very edge aren't sampled; a negative barrier means that the Fermi level lies in the band, and its size is rough", "VASP supplied the band edges' small steps from the k-mesh to the true extrema, and the spin–orbit shift"], "electron_barrier_eV": 3.61, "hole_barrier_eV": 1.69, "hse06_band_gap_eV": 5.3, "interface_energy_J_per_m2": 3.5, "interface_energy_with_no_reservoir_J_per_m2": 4.3, "values_are": "means over the cells", "cells_without_a_result": 0, "barrier_standard_error_eV": 0.1, "barrier_standard_error_is": "from the 0.14 eV by which such a contact's cells usually scatter", "chemical_potentials_against_the_elements_eV": {"C": 0.0, "Hf": -0.82, "Ga": -0.28}, "cells": [{"contact_face": "(001)", "contact_strains_percent": [-2.1, -2.1], "area_angstrom2": 57.1, "formula": "C197Ga34Hf18", "electron_barrier_eV": 3.56, "hole_barrier_eV": 1.73, "interface_energy_J_per_m2": 3.34, "rough_electron_barriers_at_the_semiconductors_upper_and_lower_faces_from_the_field_in_its_middle_eV": [3.45, 3.68], "k_mesh": [4, 4, 1], "largest_force_eV_per_angstrom": 0.272, "relaxation_settled": true, "thickest_mixed_layer_angstrom": 0.0, "contact_atoms": 52, "contact_atoms_over_3.6_angstrom_from_the_semiconductors": 40, "structure_from_the_learned_potential": {"lattice_angstrom": [[7.553, 0.0, 0.0], [0.0, 7.553, 0.0], [-0.628, 1.875, 35.002]], "species": ["Ga", "Ga", "Ga", "Ga", "Ga", "Ga", "Ga", "Ga", "Ga", "Hf", "Hf", "Hf", "Hf", "Hf", "C", "C", "C", "C", "C", "C", "C", "C", "C", "C", "C", "C", "C", "C", "C", "C", "C", "C", "C", "C", "C", "C", "C", "C", "C", "C", "C", "C", "C", "C", "C", "C", "C", "C", "C", "C", "C", "C", "C", "C", "C", "C", "C", "C", "C", "C", "C", "C", "C", "C", "C", "C", "C", "C", "C", "C", "C", "C", "C", "C", "C", "C", "C", "C", "C", "C", "C", "C", "C", "C", "C", "C", "C", "C", "C", "C", "C", "C", "C", "C", "C", "C", "C", "C", "C", "C", "C", "C", "C", "C", "C", "C", "C", "C", "C", "C", "C", "C", "C", "C", "C", "C", "C", "C", "C", "C", "C", "C", "C", "C", "C", "C", "C", "C", "C", "C", "C", "C", "C", "C", "C", "C", "C", "C", "C", "C", "C", "C", "C", "C", "C", "C", "C", "C", "C", "C", "C", "C", "C", "C", "C", "C", "C", "C", "C", "C", "C", "C", "C", "C", "C", "C", "C", "C", "C", "C", "C", "C", "C", "C", "C", "C", "C", "C", "C", "C", "C", "C", "C", "C", "C", "C", "C", "C", "C", "C", "C", "C", "C", "C", "C", "C", "C", "C", "C", "C", "C", "C", "C", "C", "C", "C", "C", "C", "C", "C", "C", "Hf", "Hf", "Hf", "Hf", "Hf", "Ga", "Ga", "Ga", "Ga", "Ga", "Ga", "Ga", "Ga", "Ga", "Hf", "Hf", "Hf", "Hf", "Ga", "Ga", "Ga", "Ga", "Ga", "Ga", "Ga", "Ga", "Ga", "Ga", "Ga", "Ga", "Hf", "Hf", "Hf", "Hf", "Ga", "Ga", "Ga", "Ga"], "cartesian_positions_angstrom": [[6.289, 6.995, -12.643], [6.292, 3.077, -12.641], [0.578, 1.26, -12.636], [4.45, 1.259, -12.635], [4.439, 5.038, -12.532], [0.594, 5.038, -12.533], [2.515, 3.016, -12.439], [2.516, 7.058, -12.43], [6.301, 5.032, -10.654], [2.518, 5.03, -10.574], [0.361, 7.327, -10.23], [4.676, 2.74, -10.232], [4.675, 7.324, -10.232], [0.358, 2.737, -10.23], [6.294, 1.255, -9.112], [6.29, 3.776, -8.966], [6.292, 6.287, -8.968], [1.701, 1.258, -8.894], [3.332, 1.253, -8.895], [3.326, 6.256, -8.776], [1.707, 3.81, -8.78], [1.707, 6.256, -8.779], [3.328, 3.811, -8.779], [6.292, 0.003, -8.135], [6.294, 2.507, -8.133], [6.29, 5.032, -8.11], [1.357, 2.509, -8.006], [3.682, 0.006, -8.005], [1.356, 0.005, -8.007], [3.676, 2.505, -8.008], [1.355, 5.035, -7.944], [3.679, 5.033, -7.941], [0.022, 0.014, -7.178], [5.012, 0.008, -7.17], [0.025, 2.499, -7.174], [0.019, 5.034, -7.166], [5.009, 2.51, -7.17], [5.014, 5.026, -7.163], [2.519, 2.507, -7.014], [2.518, 0.004, -7.018], [2.517, 5.042, -6.966], [0.008, 1.255, -6.266], [5.03, 1.258, -6.265], [0.011, 3.765, -6.271], [5.03, 6.292, -6.268], [0.009, 6.3, -6.272], [5.031, 3.769, -6.254], [2.516, 1.253, -6.162], [2.515, 6.302, -6.139], [2.515, 3.773, -6.152], [6.296, 1.254, -5.37], [6.295, 6.297, -5.379], [6.304, 3.776, -5.375], [3.788, 1.258, -5.326], [1.246, 1.26, -5.321], [3.783, 3.765, -5.32], [3.792, 6.302, -5.316], [1.241, 6.299, -5.318], [1.246, 3.769, -5.32], [6.296, 5.036, -4.47], [6.296, 2.519, -4.472], [6.294, -0.003, -4.468], [3.789, 5.031, -4.44], [1.243, 2.517, -4.435], [3.791, 2.512, -4.438], [1.246, 5.036, -4.44], [3.792, 0.006, -4.436], [1.245, -0.002, -4.438], [0.0, 0.0, -3.561], [0.0, 2.518, -3.561], [0.0, 5.036, -3.561], [2.518, 0.0, -3.561], [2.518, 2.518, -3.561], [2.518, 5.036, -3.561], [5.036, 0.0, -3.561], [5.036, 2.518, -3.561], [5.036, 5.036, -3.561], [0.0, 1.259, -2.67], [0.0, 3.777, -2.67], [0.0, 6.294, -2.67], [2.518, 1.259, -2.67], [2.518, 3.777, -2.67], [2.518, 6.294, -2.67], [5.036, 1.259, -2.67], [5.036, 3.777, -2.67], [5.036, 6.294, -2.67], [1.259, 6.294, -1.78], [1.259, 1.259, -1.78], [1.259, 3.777, -1.78], [3.777, 6.294, -1.78], [3.777, 1.259, -1.78], [3.777, 3.777, -1.78], [6.294, 6.294, -1.78], [6.294, 1.259, -1.78], [6.294, 3.777, -1.78], [1.259, 7.553, -0.89], [1.259, 2.518, -0.89], [1.259, 5.036, -0.89], [3.777, 7.553, -0.89], [3.777, 2.518, -0.89], [3.777, 5.036, -0.89], [6.294, 7.553, -0.89], [6.294, 2.518, -0.89], [6.294, 5.036, -0.89], [2.518, 5.036, 0.0], [2.518, 0.0, 0.0], [2.518, 2.518, 0.0], [5.036, 5.036, 0.0], [5.036, 0.0, 0.0], [5.036, 2.518, 0.0], [7.553, 5.036, 0.0], [7.553, 0.0, 0.0], [7.553, 2.518, 0.0], [2.518, 6.294, 0.89], [2.518, 1.259, 0.89], [2.518, 3.777, 0.89], [5.036, 6.294, 0.89], [5.036, 1.259, 0.89], [5.036, 3.777, 0.89], [7.553, 6.294, 0.89], [7.553, 1.259, 0.89], [7.553, 3.777, 0.89], [3.777, 3.777, 1.78], [3.777, 6.294, 1.78], [3.777, 1.259, 1.78], [6.294, 3.777, 1.78], [6.294, 6.294, 1.78], [6.294, 1.259, 1.78], [1.259, 3.777, 1.78], [1.259, 6.294, 1.78], [1.259, 1.259, 1.78], [3.777, 5.036, 2.67], [3.777, 7.553, 2.67], [3.777, 2.518, 2.67], [6.294, 5.036, 2.67], [6.294, 7.553, 2.67], [6.294, 2.518, 2.67], [1.259, 5.036, 2.67], [1.259, 7.553, 2.67], [1.259, 2.518, 2.67], [5.036, 2.518, 3.561], [5.036, 5.036, 3.561], [5.036, 0.0, 3.561], [7.553, 2.518, 3.561], [7.553, 5.036, 3.561], [7.553, 0.0, 3.561], [2.518, 2.518, 3.561], [2.518, 5.036, 3.561], [2.518, 0.0, 3.561], [0.001, 6.294, 4.449], [5.022, 3.778, 4.452], [5.024, 6.291, 4.451], [2.526, 1.261, 4.451], [2.526, 6.293, 4.449], [7.545, 3.775, 4.452], [2.521, 3.776, 4.449], [-0.005, 1.261, 4.449], [5.026, 1.259, 4.451], [1.273, 3.771, 5.324], [6.274, 6.295, 5.325], [6.273, 1.257, 5.33], [1.279, 6.294, 5.325], [6.269, 3.776, 5.331], [1.275, 1.258, 5.329], [3.775, 6.296, 5.368], [3.775, 1.255, 5.364], [3.77, 3.771, 5.364], [1.271, -0.005, 6.208], [6.275, 7.55, 6.208], [6.265, 2.522, 6.212], [1.279, 2.522, 6.213], [1.268, 5.03, 6.203], [6.273, 5.034, 6.208], [3.779, 2.516, 6.269], [3.776, 7.553, 6.272], [3.768, 5.028, 6.267], [7.549, 2.522, 7.025], [-0.004, -0.0, 7.035], [7.548, 5.04, 7.039], [5.043, 7.541, 7.16], [2.507, 7.545, 7.157], [2.523, 2.53, 7.166], [2.503, 5.03, 7.161], [5.034, 5.032, 7.158], [5.027, 2.527, 7.176], [-0.003, 1.266, 7.856], [7.553, 6.297, 7.891], [-0.008, 3.782, 7.884], [2.501, 6.285, 8.061], [5.051, 6.283, 8.062], [5.042, 1.275, 8.082], [2.505, 1.28, 8.078], [2.509, 3.776, 8.107], [5.041, 3.781, 8.106], [6.388, 1.265, 8.835], [1.157, 1.263, 8.837], [6.389, 3.784, 8.888], [1.168, 6.306, 8.876], [6.384, 6.308, 8.878], [1.156, 3.782, 8.882], [3.773, 1.112, 8.916], [3.776, 6.31, 9.007], [3.776, 3.836, 9.052], [0.824, 2.494, 9.675], [0.814, 0.04, 9.677], [6.721, 2.492, 9.674], [6.735, 0.046, 9.675], [0.827, 5.05, 9.702], [6.724, 5.051, 9.703], [3.775, 0.051, 9.87], [3.776, 5.066, 9.979], [5.295, 3.555, 11.079], [2.259, 3.558, 11.078], [2.212, 6.583, 11.131], [5.341, 6.581, 11.13], [7.552, 1.281, 11.458], [7.554, 4.985, 11.824], [5.509, 1.247, 13.263], [2.038, 1.24, 13.265], [3.771, 3.173, 13.449], [7.54, 6.948, 13.483], [3.777, 6.868, 13.5], [1.972, 5.022, 13.552], [5.58, 5.021, 13.552], [0.01, 3.085, 13.539], [3.778, 5.014, 15.745], [3.778, 1.249, 15.63], [7.555, 5.023, 15.652], [7.558, 1.234, 15.657], [5.669, 3.123, 15.754], [5.663, 6.914, 15.789], [1.89, 3.124, 15.793], [1.897, 6.913, 15.762], [3.775, 3.128, 17.947], [3.768, 6.915, 17.949], [7.553, 3.13, 17.941], [7.561, 6.914, 17.948], [5.667, 5.025, 17.946], [5.666, 1.243, 17.937], [1.883, 5.029, 17.959], [1.884, 1.238, 17.953], [1.89, 6.91, 20.257], [1.889, 3.13, 20.241], [5.667, 6.91, 20.229], [5.667, 3.132, 20.134], [3.775, 5.021, 20.159], [3.775, 1.243, 20.152], [7.561, 5.022, 20.16], [7.56, 1.243, 20.159]]}, "structure_relaxed_in_r2scan": {"lattice_angstrom": [[7.553, 0.0, 0.0], [0.0, 7.553, 0.0], [-0.627, 1.839, 35.162]], "species": ["Ga", "Ga", "Ga", "Ga", "Ga", "Ga", "Ga", "Ga", "Ga", "Hf", "Hf", "Hf", "Hf", "Hf", "C", "C", "C", "C", "C", "C", "C", "C", "C", "C", "C", "C", "C", "C", "C", "C", "C", "C", "C", "C", "C", "C", "C", "C", "C", "C", "C", "C", "C", "C", "C", "C", "C", "C", "C", "C", "C", "C", "C", "C", "C", "C", "C", "C", "C", "C", "C", "C", "C", "C", "C", "C", "C", "C", "C", "C", "C", "C", "C", "C", "C", "C", "C", "C", "C", "C", "C", "C", "C", "C", "C", "C", "C", "C", "C", "C", "C", "C", "C", "C", "C", "C", "C", "C", "C", "C", "C", "C", "C", "C", "C", "C", "C", "C", "C", "C", "C", "C", "C", "C", "C", "C", "C", "C", "C", "C", "C", "C", "C", "C", "C", "C", "C", "C", "C", "C", "C", "C", "C", "C", "C", "C", "C", "C", "C", "C", "C", "C", "C", "C", "C", "C", "C", "C", "C", "C", "C", "C", "C", "C", "C", "C", "C", "C", "C", "C", "C", "C", "C", "C", "C", "C", "C", "C", "C", "C", "C", "C", "C", "C", "C", "C", "C", "C", "C", "C", "C", "C", "C", "C", "C", "C", "C", "C", "C", "C", "C", "C", "C", "C", "C", "C", "C", "C", "C", "C", "C", "C", "C", "C", "C", "C", "C", "C", "C", "C", "C", "Hf", "Hf", "Hf", "Hf", "Hf", "Ga", "Ga", "Ga", "Ga", "Ga", "Ga", "Ga", "Ga", "Ga", "Hf", "Hf", "Hf", "Hf", "Ga", "Ga", "Ga", "Ga", "Ga", "Ga", "Ga", "Ga", "Ga", "Ga", "Ga", "Ga", "Hf", "Hf", "Hf", "Hf", "Ga", "Ga", "Ga", "Ga"], "cartesian_positions_angstrom": [[6.299, 6.998, -12.65], [6.3, 3.065, -12.642], [0.575, 1.255, -12.657], [4.463, 1.256, -12.655], [4.439, 5.035, -12.601], [0.596, 5.029, -12.617], [2.517, 2.992, -12.454], [2.515, 7.074, -12.466], [6.301, 5.036, -10.718], [2.513, 5.035, -10.602], [0.372, 7.331, -10.248], [4.662, 2.746, -10.249], [4.664, 7.328, -10.25], [0.373, 2.743, -10.25], [6.295, 1.26, -9.093], [6.295, 3.779, -8.981], [6.292, 6.293, -8.983], [1.701, 1.259, -8.875], [3.337, 1.261, -8.874], [3.325, 6.262, -8.787], [1.71, 3.812, -8.787], [1.711, 6.262, -8.785], [3.323, 3.814, -8.785], [6.294, 0.012, -8.13], [6.294, 2.507, -8.129], [6.293, 5.036, -8.118], [1.363, 2.515, -7.991], [3.676, 0.005, -7.991], [1.359, 0.004, -7.99], [3.674, 2.517, -7.99], [1.351, 5.036, -7.953], [3.683, 5.038, -7.953], [0.016, 0.013, -7.186], [5.018, 0.012, -7.184], [0.018, 2.509, -7.186], [0.013, 5.036, -7.184], [5.017, 2.51, -7.184], [5.02, 5.037, -7.184], [2.518, 2.508, -7.005], [2.517, 0.005, -7.009], [2.517, 5.038, -6.98], [0.01, 1.261, -6.27], [5.026, 1.261, -6.27], [0.004, 3.774, -6.276], [5.034, 6.298, -6.277], [0.003, 6.299, -6.278], [5.031, 3.776, -6.275], [2.519, 1.255, -6.156], [2.517, 6.298, -6.146], [2.517, 3.775, -6.152], [6.294, 1.26, -5.374], [6.295, 6.299, -5.379], [6.295, 3.773, -5.378], [3.791, 1.263, -5.32], [1.246, 1.26, -5.321], [3.791, 3.774, -5.322], [3.797, 6.301, -5.322], [1.239, 6.299, -5.321], [1.242, 3.771, -5.323], [6.295, 5.038, -4.475], [6.294, 2.52, -4.47], [6.295, -0.001, -4.471], [3.79, 5.038, -4.442], [1.245, 2.518, -4.439], [3.791, 2.52, -4.439], [1.245, 5.034, -4.443], [3.79, 0.005, -4.441], [1.244, 0.002, -4.44], [0.0, 0.0, -3.561], [0.0, 2.518, -3.561], [0.0, 5.036, -3.561], [2.518, 0.0, -3.561], [2.518, 2.518, -3.561], [2.518, 5.036, -3.561], [5.036, 0.0, -3.561], [5.036, 2.518, -3.561], [5.036, 5.036, -3.561], [0.0, 1.259, -2.67], [0.0, 3.777, -2.67], [0.0, 6.294, -2.67], [2.518, 1.259, -2.67], [2.518, 3.777, -2.67], [2.518, 6.294, -2.67], [5.036, 1.259, -2.67], [5.036, 3.777, -2.67], [5.036, 6.294, -2.67], [1.259, 6.294, -1.78], [1.259, 1.259, -1.78], [1.259, 3.777, -1.78], [3.777, 6.294, -1.78], [3.777, 1.259, -1.78], [3.777, 3.777, -1.78], [6.294, 6.294, -1.78], [6.294, 1.259, -1.78], [6.294, 3.777, -1.78], [1.259, 7.553, -0.89], [1.259, 2.518, -0.89], [1.259, 5.036, -0.89], [3.777, 7.553, -0.89], [3.777, 2.518, -0.89], [3.777, 5.036, -0.89], [6.294, 7.553, -0.89], [6.294, 2.518, -0.89], [6.294, 5.036, -0.89], [2.518, 5.036, 0.0], [2.518, 0.0, 0.0], [2.518, 2.518, 0.0], [5.036, 5.036, 0.0], [5.036, 0.0, 0.0], [5.036, 2.518, 0.0], [7.553, 5.036, 0.0], [7.553, 0.0, 0.0], [7.553, 2.518, 0.0], [2.518, 6.294, 0.89], [2.518, 1.259, 0.89], [2.518, 3.777, 0.89], [5.036, 6.294, 0.89], [5.036, 1.259, 0.89], [5.036, 3.777, 0.89], [7.553, 6.294, 0.89], [7.553, 1.259, 0.89], [7.553, 3.777, 0.89], [3.777, 3.777, 1.78], [3.777, 6.294, 1.78], [3.777, 1.259, 1.78], [6.294, 3.777, 1.78], [6.294, 6.294, 1.78], [6.294, 1.259, 1.78], [1.259, 3.777, 1.78], [1.259, 6.294, 1.78], [1.259, 1.259, 1.78], [3.777, 5.036, 2.67], [3.777, 7.553, 2.67], [3.777, 2.518, 2.67], [6.294, 5.036, 2.67], [6.294, 7.553, 2.67], [6.294, 2.518, 2.67], [1.259, 5.036, 2.67], [1.259, 7.553, 2.67], [1.259, 2.518, 2.67], [5.036, 2.518, 3.561], [5.036, 5.036, 3.561], [5.036, 0.0, 3.561], [7.553, 2.518, 3.561], [7.553, 5.036, 3.561], [7.553, 0.0, 3.561], [2.518, 2.518, 3.561], [2.518, 5.036, 3.561], [2.518, 0.0, 3.561], [-0.006, 6.293, 4.445], [5.036, 3.777, 4.453], [5.028, 6.293, 4.449], [2.525, 1.26, 4.454], [2.521, 6.293, 4.449], [7.555, 3.777, 4.448], [2.527, 3.777, 4.451], [0.002, 1.261, 4.452], [5.026, 1.26, 4.453], [1.278, 3.777, 5.33], [6.276, 6.289, 5.328], [6.276, 1.257, 5.331], [1.27, 6.289, 5.323], [6.283, 3.776, 5.334], [1.278, 1.262, 5.336], [3.774, 6.29, 5.358], [3.776, 1.259, 5.37], [3.78, 3.774, 5.362], [1.274, -0.006, 6.205], [6.283, 7.547, 6.207], [6.277, 2.52, 6.217], [1.276, 2.526, 6.22], [1.279, 5.033, 6.212], [6.287, 5.033, 6.217], [3.776, 2.524, 6.278], [3.782, 7.544, 6.268], [3.78, 5.032, 6.268], [7.552, 2.525, 7.045], [0.003, 0.001, 7.036], [7.561, 5.035, 7.048], [5.048, 7.547, 7.154], [2.512, 7.54, 7.15], [2.518, 2.518, 7.177], [2.516, 5.028, 7.162], [5.045, 5.032, 7.163], [5.035, 2.515, 7.175], [0.003, 1.261, 7.869], [7.556, 6.294, 7.888], [0.004, 3.784, 7.898], [2.502, 6.285, 8.066], [5.054, 6.289, 8.067], [5.055, 1.266, 8.087], [2.51, 1.262, 8.083], [2.517, 3.776, 8.104], [5.044, 3.774, 8.1], [6.395, 1.258, 8.848], [1.168, 1.259, 8.844], [6.396, 3.779, 8.883], [1.163, 6.296, 8.874], [6.396, 6.294, 8.872], [1.163, 3.778, 8.884], [3.782, 1.129, 8.926], [3.778, 6.297, 9.0], [3.781, 3.825, 9.037], [0.825, 2.488, 9.682], [0.815, 0.031, 9.678], [6.74, 2.49, 9.681], [6.749, 0.028, 9.678], [0.828, 5.044, 9.73], [6.733, 5.044, 9.728], [3.778, 0.058, 9.889], [3.78, 5.057, 9.99], [5.281, 3.523, 11.114], [2.278, 3.523, 11.11], [2.232, 6.581, 11.145], [5.33, 6.578, 11.148], [7.552, 1.272, 11.473], [7.554, 4.919, 11.897], [5.522, 1.222, 13.324], [2.03, 1.221, 13.323], [3.775, 3.114, 13.461], [7.556, 6.887, 13.534], [3.777, 6.852, 13.509], [2.006, 4.98, 13.576], [5.552, 4.979, 13.584], [0.005, 3.068, 13.627], [3.772, 4.975, 15.813], [3.774, 1.214, 15.689], [7.567, 4.993, 15.73], [7.566, 1.19, 15.698], [5.667, 3.083, 15.782], [5.656, 6.88, 15.85], [1.895, 3.082, 15.785], [1.909, 6.879, 15.808], [3.767, 3.088, 18.041], [3.768, 6.886, 18.054], [7.568, 3.094, 18.009], [7.572, 6.878, 18.035], [5.67, 4.996, 18.028], [5.67, 1.204, 18.001], [1.891, 4.99, 18.062], [1.89, 1.206, 18.031], [1.894, 6.876, 20.4], [1.89, 3.088, 20.334], [5.672, 6.874, 20.321], [5.675, 3.089, 20.229], [3.771, 4.977, 20.352], [3.774, 1.208, 20.311], [7.57, 4.983, 20.302], [7.568, 1.206, 20.289]]}}, {"contact_face": "(001)", "contact_strains_percent": [3.2, 3.2], "area_angstrom2": 31.7, "formula": "C95Ga18Hf10", "electron_barrier_eV": 3.65, "hole_barrier_eV": 1.65, "interface_energy_J_per_m2": 3.66, "k_mesh": [6, 6, 1], "largest_force_eV_per_angstrom": 0.28, "relaxation_settled": true, "thickest_mixed_layer_angstrom": 0.0, "contact_atoms": 28, "contact_atoms_over_3.6_angstrom_from_the_semiconductors": 20, "structure_from_the_learned_potential": {"lattice_angstrom": [[2.518, 5.035, 0.0], [-5.035, 2.518, 0.0], [-0.485, -1.635, 32.385]], "species": ["Ga", "Ga", "Ga", "Ga", "Hf", "Ga", "Hf", "Hf", "C", "C", "C", "C", "C", "C", "C", "C", "C", "C", "C", "C", "C", "C", "C", "C", "C", "C", "C", "C", "C", "C", "C", "C", "C", "C", "C", "C", "C", "C", "C", "C", "C", "C", "C", "C", "C", "C", "C", "C", "C", "C", "C", "C", "C", "C", "C", "C", "C", "C", "C", "C", "C", "C", "C", "C", "C", "C", "C", "C", "C", "C", "C", "C", "C", "C", "C", "C", "C", "C", "C", "C", "C", "C", "C", "C", "C", "C", "C", "C", "C", "C", "C", "C", "C", "C", "C", "C", "C", "C", "C", "C", "C", "C", "C", "Hf", "Hf", "Ga", "Hf", "Ga", "Ga", "Ga", "Ga", "Hf", "Hf", "Ga", "Ga", "Ga", "Ga", "Ga", "Ga", "Hf", "Hf", "Ga", "Ga"], "cartesian_positions_angstrom": [[-0.24, 5.47, -11.965], [-1.448, 3.187, -11.9], [-2.827, 6.731, -11.894], [-3.913, 4.407, -11.837], [-0.884, 1.202, -10.108], [-1.351, 6.341, -9.678], [0.366, 3.762, -9.539], [-2.638, 3.734, -9.326], [-1.25, 4.991, -8.04], [-1.241, 2.159, -7.992], [1.266, 5.383, -7.987], [-3.807, 2.556, -7.964], [-3.784, 5.061, -7.973], [-0.015, 5.082, -7.169], [-2.524, 5.027, -7.162], [0.001, 0.04, -7.137], [-2.535, 2.48, -7.143], [0.017, 2.476, -7.133], [-0.006, 3.778, -6.258], [-2.533, 6.309, -6.241], [-2.496, 3.774, -6.224], [-0.041, 6.287, -6.202], [0.03, 1.258, -6.185], [1.254, 3.782, -5.366], [-3.762, 3.771, -5.321], [-1.278, 6.305, -5.336], [-1.254, 3.79, -5.352], [-1.265, 1.264, -5.337], [-3.772, 5.04, -4.452], [-1.256, 2.531, -4.453], [-1.265, 5.044, -4.449], [1.258, 5.04, -4.457], [-3.777, 2.52, -4.438], [0.0, 5.036, -3.561], [-2.518, 2.518, -3.561], [-2.518, 5.036, -3.561], [0.0, 0.0, -3.561], [0.0, 2.518, -3.561], [0.0, 6.294, -2.67], [-2.518, 3.777, -2.67], [-2.518, 6.294, -2.67], [0.0, 1.259, -2.67], [0.0, 3.777, -2.67], [1.259, 3.777, -1.78], [-1.259, 1.259, -1.78], [-1.259, 3.777, -1.78], [-1.259, 6.294, -1.78], [-3.777, 3.777, -1.78], [1.259, 5.036, -0.89], [-1.259, 2.518, -0.89], [-1.259, 5.036, -0.89], [-3.777, 2.518, -0.89], [1.259, 2.518, -0.89], [-2.518, 5.036, 0.0], [0.0, 0.0, 0.0], [0.0, 2.518, 0.0], [0.0, 5.036, 0.0], [-2.518, 2.518, 0.0], [-2.518, 6.294, 0.89], [0.0, 1.259, 0.89], [0.0, 3.777, 0.89], [-2.518, 1.259, 0.89], [-2.518, 3.777, 0.89], [-1.259, 3.777, 1.78], [-1.259, 6.294, 1.78], [-3.777, 3.777, 1.78], [1.259, 3.777, 1.78], [-1.259, 1.259, 1.78], [-1.259, 5.036, 2.67], [-3.777, 2.518, 2.67], [1.259, 2.518, 2.67], [1.259, 5.036, 2.67], [-1.259, 2.518, 2.67], [0.0, 2.518, 3.561], [0.0, 5.036, 3.561], [-2.518, 2.518, 3.561], [-2.518, 5.036, 3.561], [0.0, 0.0, 3.561], [-2.506, 3.775, 4.442], [0.007, 1.267, 4.449], [0.004, 3.769, 4.452], [-2.512, 1.255, 4.449], [-2.511, 6.297, 4.449], [-1.257, 3.769, 5.323], [-3.763, 3.798, 5.335], [-1.254, 6.295, 5.327], [-1.251, 1.256, 5.347], [1.264, 3.786, 5.356], [-1.251, 5.008, 6.184], [-3.776, 2.552, 6.197], [-1.263, 2.504, 6.217], [-3.75, 5.056, 6.243], [1.262, 5.045, 6.252], [-0.036, 5.025, 7.13], [-2.547, 2.535, 7.134], [-0.005, 2.522, 7.149], [-2.468, 5.04, 7.138], [-4.988, 2.534, 7.161], [0.024, 3.783, 7.962], [-2.485, 3.807, 7.958], [-2.163, 6.295, 7.985], [-0.354, 6.286, 7.993], [-0.04, 1.255, 8.034], [-1.3, 2.647, 9.324], [1.236, 4.674, 9.54], [-3.727, 3.89, 9.672], [-1.32, 5.931, 10.114], [-0.652, 3.912, 11.837], [-3.349, 5.35, 11.901], [-1.859, 1.465, 11.901], [-4.606, 2.771, 11.964], [-1.294, 5.851, 13.933], [-0.052, 2.115, 13.991], [1.22, 4.62, 14.197], [-2.576, 3.36, 14.088], [-0.695, 4.044, 16.203], [-4.44, 2.698, 16.191], [-1.982, 1.458, 16.196], [-3.151, 5.262, 16.195], [1.225, 4.627, 18.446], [-2.59, 3.361, 18.4], [-1.312, 5.874, 18.39], [-0.059, 2.11, 18.158]]}, "structure_relaxed_in_r2scan": {"lattice_angstrom": [[2.518, 5.035, 0.0], [-5.035, 2.518, 0.0], [-0.598, -1.991, 32.245]], "species": ["Ga", "Ga", "Ga", "Ga", "Hf", "Ga", "Hf", "Hf", "C", "C", "C", "C", "C", "C", "C", "C", "C", "C", "C", "C", "C", "C", "C", "C", "C", "C", "C", "C", "C", "C", "C", "C", "C", "C", "C", "C", "C", "C", "C", "C", "C", "C", "C", "C", "C", "C", "C", "C", "C", "C", "C", "C", "C", "C", "C", "C", "C", "C", "C", "C", "C", "C", "C", "C", "C", "C", "C", "C", "C", "C", "C", "C", "C", "C", "C", "C", "C", "C", "C", "C", "C", "C", "C", "C", "C", "C", "C", "C", "C", "C", "C", "C", "C", "C", "C", "C", "C", "C", "C", "C", "C", "C", "C", "Hf", "Hf", "Ga", "Hf", "Ga", "Ga", "Ga", "Ga", "Hf", "Hf", "Ga", "Ga", "Ga", "Ga", "Ga", "Ga", "Hf", "Hf", "Ga", "Ga"], "cartesian_positions_angstrom": [[-0.037, 5.703, -11.877], [-1.223, 3.327, -11.863], [-2.603, 6.957, -11.951], [-3.668, 4.566, -11.847], [-0.589, 1.35, -9.98], [-1.32, 6.347, -9.668], [0.644, 3.893, -9.69], [-2.463, 3.743, -9.334], [-1.219, 4.98, -8.034], [-1.26, 2.116, -7.942], [1.273, 5.439, -7.952], [-3.777, 2.566, -7.991], [-3.796, 5.076, -8.02], [-0.002, 5.086, -7.148], [-2.514, 5.02, -7.177], [0.01, 0.058, -7.145], [-2.528, 2.471, -7.119], [0.014, 2.475, -7.134], [-0.009, 3.776, -6.264], [-2.529, 6.315, -6.266], [-2.499, 3.766, -6.235], [-0.039, 6.287, -6.186], [0.044, 1.264, -6.186], [1.253, 3.774, -5.374], [-3.755, 3.777, -5.322], [-1.277, 6.296, -5.335], [-1.256, 3.78, -5.35], [-1.254, 1.253, -5.329], [-3.77, 5.043, -4.452], [-1.256, 2.516, -4.451], [-1.266, 5.037, -4.45], [1.258, 5.027, -4.454], [-3.778, 2.517, -4.441], [0.0, 5.036, -3.561], [-2.518, 2.518, -3.561], [-2.518, 5.036, -3.561], [0.0, 0.0, -3.561], [0.0, 2.518, -3.561], [0.0, 6.294, -2.67], [-2.518, 3.777, -2.67], [-2.518, 6.294, -2.67], [0.0, 1.259, -2.67], [0.0, 3.777, -2.67], [1.259, 3.777, -1.78], [-1.259, 1.259, -1.78], [-1.259, 3.777, -1.78], [-1.259, 6.294, -1.78], [-3.777, 3.777, -1.78], [1.259, 5.036, -0.89], [-1.259, 2.518, -0.89], [-1.259, 5.036, -0.89], [-3.777, 2.518, -0.89], [1.259, 2.518, -0.89], [-2.518, 5.036, 0.0], [0.0, 0.0, 0.0], [0.0, 2.518, 0.0], [0.0, 5.036, 0.0], [-2.518, 2.518, 0.0], [-2.518, 6.294, 0.89], [0.0, 1.259, 0.89], [0.0, 3.777, 0.89], [-2.518, 1.259, 0.89], [-2.518, 3.777, 0.89], [-1.259, 3.777, 1.78], [-1.259, 6.294, 1.78], [-3.777, 3.777, 1.78], [1.259, 3.777, 1.78], [-1.259, 1.259, 1.78], [-1.259, 5.036, 2.67], [-3.777, 2.518, 2.67], [1.259, 2.518, 2.67], [1.259, 5.036, 2.67], [-1.259, 2.518, 2.67], [0.0, 2.518, 3.561], [0.0, 5.036, 3.561], [-2.518, 2.518, 3.561], [-2.518, 5.036, 3.561], [0.0, 0.0, 3.561], [-2.518, 3.778, 4.442], [0.002, 1.266, 4.45], [0.004, 3.77, 4.452], [-2.517, 1.256, 4.45], [-2.522, 6.295, 4.454], [-1.26, 3.756, 5.325], [-3.774, 3.796, 5.337], [-1.26, 6.29, 5.33], [-1.255, 1.253, 5.351], [1.257, 3.786, 5.369], [-1.256, 4.994, 6.188], [-3.781, 2.557, 6.187], [-1.268, 2.497, 6.234], [-3.757, 5.052, 6.263], [1.259, 5.042, 6.266], [-0.043, 5.025, 7.134], [-2.562, 2.53, 7.119], [-0.016, 2.516, 7.177], [-2.463, 5.027, 7.145], [-4.983, 2.521, 7.149], [0.037, 3.798, 8.018], [-2.465, 3.78, 7.99], [-2.119, 6.281, 7.952], [-0.398, 6.298, 7.944], [-0.058, 1.22, 8.035], [-1.294, 2.467, 9.335], [1.37, 4.416, 9.684], [-3.722, 3.852, 9.662], [-1.184, 5.63, 9.981], [-0.514, 3.685, 11.85], [-3.143, 5.133, 11.943], [-1.73, 1.251, 11.866], [-4.372, 2.585, 11.874], [-1.123, 5.669, 13.873], [0.123, 1.902, 13.969], [1.377, 4.42, 14.09], [-2.39, 3.168, 14.036], [-0.541, 3.862, 16.137], [-4.306, 2.498, 16.113], [-1.828, 1.274, 16.121], [-3.018, 5.069, 16.119], [1.316, 4.482, 18.362], [-2.464, 3.191, 18.287], [-1.211, 5.726, 18.306], [0.065, 1.942, 18.034]]}}], "notes_on_the_results": {"notes": ["the search could add or remove atoms at the chemical potentials given, as if from a reservoir, and the interface energy includes what that gained; had the two crystals been their only source, with pure elements left over, the same cells would give 4.30 J/m², or less if those elements reacted in turn"]}, "run_times": ["structure search with the learned potential PET-MAD, 4 runs (123 to 249 atoms): 693 to 1,312 s each on 16 vCPUs (AMD EPYC).", "r²SCAN relaxation in our DFT code, 2 runs (123 to 249 atoms): 220 to 892 s each on 16 vCPUs (AMD EPYC).", "r²SCAN single point in our DFT code (249 atoms): 1,402 s on 16 vCPUs (Intel Xeon).", "r²SCAN single point in our DFT code (123 atoms): 113 s on 16 vCPUs (AMD EPYC)."]}